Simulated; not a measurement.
{"formula": "Sr2EuSbO6", "space_group": "P2_1/c", "property": "magnetic ordering temperature, exchange couplings and magnons", "method": {"name": "r²SCAN+U (U = 5.4 eV on Eu) linear response, with a classical Monte Carlo", "program": "The DFT code and UppASD 6.0.2", "known_error": "Our tests had too few crystals with such spins to give its error."}, "notes": ["The spins are turned slightly, with all the electrons free to relax, and the energy is mapped on E = −Σ J e·e over pairs of unit vectors, so a positive J favours parallel spins.", "The response is on a k-mesh of 64 points, with 212 empty bands and a smearing of 0.05 eV.", "The Curie–Weiss temperature is much rougher than an ordering temperature, and can have the wrong sign where couplings compete.", "With the same couplings, quantum spins S would have mean-field and Curie–Weiss temperatures (S + 1)/S times as large as these classical ones.", "The model leaves out the spins' dipolar energy, which matters where they order at a few kelvin.", "With a U the couplings and magnons may still be too strong. Classical spins order too low, which can hide that in the temperature.", "The values leave out spin–orbit coupling.", "The remaining notes are on the crystal's structure and ground state.", "r²SCAN puts Eu's filled 4f levels too high, which narrows the gap of a compound of divalent Eu or closes it, and its volume can be 5% too small. It also binds trivalent Eu too weakly, by about 0.6 eV for each Eu atom beyond its usual error, in our test against measurement.", "Beside the open 4f shell of trivalent Ce, Eu or Yb, the gap in r²SCAN usually opens at the 4f levels, and was 4 to 8 times too narrow in our tests on five oxides.", "r²SCAN can choose the wrong magnetic order, or give one to a crystal that really has none."], "caution": "Some of these results are doubtful; see the notes after them.", "structure": {"cell": {"a": 5.86, "b": 5.924, "c": 10.199, "beta": 125.44}, "sites": [["Sr", "4e", 0.2409, 0.0376, 0.7504], ["Eu", "2a", 0, 0, 0], ["Sb", "2d", 0.5, 0, 0.5], ["O", "4e", 0.1884, 0.1961, 0.4587], ["O", "4e", 0.2603, 0.7282, 0.4516], ["O", "4e", 0.3523, 0.0278, 0.2684]], "relaxed_in": "r²SCAN", "starting_structure": "a calculated one from the Open Quantum Materials Database"}, "values": {"curie_temperature_K": null}, "ground_state": {"method": "r²SCAN", "program": "dft", "energy_above_hull_meV_per_atom": 0, "magnetic_order": "ferromagnetic"}, "notes_on_the_results": {"notes": ["None of the figures below is given as a value, since its Eu has the moment of the trivalent ion, whose real orbital moment cancels its spin, so that the real crystal may lack the model's spins on Eu.", "In this calculation it is an insulator. Its spins are Eu 6.00 μB, with what they induce around them.", "The chief couplings in meV, each with the first atom's number of such neighbours: Eu–Eu +0.02 (6 at 5.87 Å), +0.01 (2 at 5.92 Å).", "All of one atom's couplings add up to: Eu +0.20 meV. The model fades them out between 7 and 14 Å, and each sum is of the faded ones, though the chief couplings are given whole.", "In the model this order is stable against every small turn, so no spiral, canting or other order lies lower.", "In a classical Monte Carlo (UppASD) it orders at 0.59 K, against 0.77 K in mean field. The Curie–Weiss temperature is +0.77 K.", "Magnons, by UppASD's linear spin-wave theory without anisotropy: their band is 0.10 meV wide, and the stiffness D of ħω = Dq² is 0.35 meV Å², the geometric mean of three principal values that run from 0.27 to 0.53. That is an exchange stiffness A of 0.01 pJ/m.", "In our tests this response put near neighbours' couplings up to about 4 meV too far in favour of the order that it started from. With couplings as weak as these, that can decide whether the order is stable, and raise its temperature and its magnons' energies and speeds.", "The remaining notes are on the crystal's structure and ground state.", "Learned potentials relaxed some other structures of this formula and put them higher, and DFT didn't calculate them, so one may still be lower.", "Its Eu has a moment of about 6 μB, which marks it as trivalent, or nearly so. The real trivalent ion has no moment in its ground state, since its orbital moment, which is left out here, cancels its spin. r²SCAN also puts its one empty majority-spin 4f level at or just above the Fermi level, which closes any real gap or makes it far too narrow."]}, "run_times": {"this_property": ["r²SCAN+U single point (20 atoms, 60 k-points, spin-polarised, light settings): 12 s on 16 vCPUs (AMD EPYC).", "r²SCAN+U single point with exchange couplings (20 atoms, 64 k-points, spin-polarised): 3.9 min on 16 vCPUs (AMD EPYC).", "UppASD, classical Heisenberg Monte Carlo temperature scan with the model's ground state and spin waves (2 spins and 78 couplings per cell, supercells of some thousands of spins): 18 s on 16 vCPUs (AMD EPYC).", "Together these used 70 vCPU-minutes."]}}